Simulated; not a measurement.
{"material": "amorphous SiO₂/largely crystalline HfO₂ with an oxide layer of 50% Ca and 50% Dy", "family": "dipole layers between amorphous silica and largely crystalline hafnia", "design": {"dopant": "Ca", "codopant": "Dy", "share": 50}, "added_cations_1e14_per_cm2": {"Ca": 3.63, "Dy": 3.63}, "method": "Learned potentials made this structure. NEP89 quenched the two films, and PET-MAD relaxed them, and then, with every mass set to 25 u, melted the middle of the stack at 5000 K, held it at 3200 K for 4.5 ps, cooled it to 1400 K in 9 ps and then to 100 K, and relaxed it. r²SCAN in our DFT code at 500 eV (PAW, Γ point, dipole correction) then relaxed it for up to 12 steps, towards 0.12 eV/Å. Atoms tagged 0 stayed where the potentials put them, and those tagged 2 moved as one body. The undoped stacks' and crystalline oxides' values were calculated beforehand in our DFT code, with the same PAW files. A threshold shift is the vacuum step of a blank, which is the same stack with a layer of HfO₂, less this stack's. The learned potential is poor for open 4f shells, so it melted Y in place of Dy, and only the DFT relaxation tells the two apart. There Dy is trivalent, with its 4f electrons held in the core, so their levels are left out of the gap.", "check_against_measurements": "This method missed its check: for six elements, differences between mean shifts were 0.32 V off, where 0.25 was allowed and predicting no change gives 0.44. That supports a large change's direction, and not its size. The other quantities are unchecked. No measured shift was compared for Ca. Measured with Dy alone, in other stacks: about −0.25 V from a 1 nm cap, of which an unknown share reached the interface (Van Elshocht et al., Journal of Vacuum Science and Technology B 27, 209, 2009).", "limits": "There is no silicon channel, gate metal or fixed charge, and the layer was put at the interface by hand. The potentials have no explicit long-range electrostatics. PET-MAD's energies favour large dipoles more than r²SCAN's do, so it probably exaggerates differences between layers. The slab's free faces can set its gap. The melt's height is fixed by an assumed volume for each oxide, which the added thickness mostly repeats.", "note": "This is one small glass. Its step scatters from glass to glass by 0.6 to 1.2 V, depending on the layer, so only the mean of many is a prediction. A state's shares are as our DFT code divides it among the atoms, and another division would give other shares.", "caution": "Some of these results are doubtful; see the notes after them.", "zero_of_the_shifts": "The blank only adds HfO₂ to HfO₂, which should shift nothing, yet its vacuum step lies 0.26 ± 0.05 V from that of the stack with no layer, for an unknown cause. So the zero of these shifts is unsure by about that much, and those from the blank were mostly more negative than the measured ones.", "threshold_shift_of_all_cells_V": {"mean": -0.68, "standard_error": 0.082, "cells": 128, "mean_from_the_stack_with_no_layer": -0.415}, "r2SCAN": {"vacuum_step_hafnia_less_silica_eV": -2.651, "slab_gap_eV": 3.309, "highest_filled_state_shares": {"O": 0.94, "Si": 0.02, "Hf": 0.02, "Dy": 0.01, "Ca": 0.01}, "lowest_empty_state_shares": {"O": 0.43, "Si": 0.0, "Hf": 0.56, "Dy": 0.0, "Ca": 0.0}, "threshold_shift_V": 1.36, "largest_force_left_eV_per_angstrom": 1.079, "dopants": {"Ca": {"effective_coordination_number": 5.12, "oxygen_bond_angstrom": 2.361, "share_of_its_oxygens_on_Si": 0.38, "share_of_its_oxygens_on_Hf": 0.75}, "Dy": {"effective_coordination_number": 5.65, "oxygen_bond_angstrom": 2.268, "share_of_its_oxygens_on_Si": 0.59, "share_of_its_oxygens_on_Hf": 0.59}}, "Si_O_Si_bridges": 41, "oxygens_on_one_Si": 15, "O_O_bonds": 0}, "structure_from_the_learned_potentials": {"cell_angstrom": [10.5, 10.5, 29.0], "elements": "O Si O Si O O O Si Si Si Si O O O O O O O Si O O O O O O O O Si Si O O O Si Si Si Si O O O O O Si O Si Si O O Si O O O Si Si Si O O Si O O O O O O O O O O Si Si O O Si O O O Hf Hf O O O O Hf Hf O O Hf O O O Hf Hf O Hf O O O O O O Hf Hf Hf O Hf Hf O O O O O O O O O Hf Hf Hf O O O O Hf Hf O O O Hf O O Hf O Hf Hf O Hf O O O O Hf O O O O O Dy Ca O Ca O Ca O Dy O Dy Dy O O O Ca O O", "tags": "000111001000100001110011001000101100001100001110000111111100111110111110122111221122221221111121112222111211111111122221222222111121212122122222111111111111111111", "positions_angstrom": [[5.39, 8.342, 5.898], [2.246, 3.444, 5.982], [2.34, 6.485, 7.966], [2.456, 10.187, 12.942], [8.951, 5.284, 10.649], [4.805, 7.68, 14.62], [1.194, 2.421, 5.264], [0.856, 8.887, 6.48], [8.982, 4.119, 9.496], [4.861, 2.137, 6.596], [2.404, 6.354, 6.337], [0.125, 1.775, 7.589], [9.466, 10.095, 10.628], [1.341, 10.381, 6.043], [5.27, 7.155, 8.214], [6.27, 3.005, 6.608], [5.158, 4.375, 8.457], [2.516, 1.054, 12.086], [2.165, 2.454, 11.244], [4.207, 6.694, 12.16], [3.773, 2.955, 5.689], [7.704, 4.504, 8.492], [0.856, 9.673, 12.811], [8.211, 3.684, 18.139], [3.962, 6.274, 5.968], [1.108, 8.76, 8.078], [2.627, 7.8, 10.161], [6.443, 4.4, 7.461], [5.823, 9.786, 6.512], [7.312, 9.922, 5.923], [7.076, 0.394, 10.051], [1.628, 7.661, 5.742], [7.304, 4.757, 17.222], [3.631, 3.678, 14.067], [0.986, 2.712, 8.569], [5.941, 8.342, 9.069], [6.418, 5.698, 6.469], [5.719, 9.681, 8.14], [3.435, 3.268, 10.462], [7.521, 1.829, 14.923], [4.353, 1.982, 8.148], [0.433, 1.247, 6.086], [5.031, 0.62, 6.038], [8.786, 10.09, 6.475], [10.066, 8.657, 13.136], [5.155, 8.425, 10.461], [3.417, 9.116, 12.268], [1.553, 7.498, 8.979], [9.752, 8.802, 6.212], [9.444, 0.815, 5.624], [1.853, 4.984, 5.647], [4.861, 6.371, 13.623], [10.128, 6.346, 11.141], [3.822, 7.964, 11.228], [1.617, 1.818, 9.756], [0.599, 2.837, 11.699], [7.238, 1.888, 10.583], [5.892, 2.719, 10.321], [0.121, 3.906, 9.216], [8.699, 10.322, 8.091], [7.535, 8.391, 9.438], [0.096, 2.009, 14.166], [2.932, 10.267, 14.517], [0.28, 6.875, 9.746], [0.584, 5.632, 12.202], [2.088, 3.343, 7.581], [3.886, 5.27, 14.336], [8.285, 9.873, 9.589], [4.616, 3.087, 9.35], [8.561, 2.609, 9.935], [7.691, 1.926, 12.141], [5.295, 6.881, 6.612], [2.538, 3.506, 12.896], [7.707, 0.565, 23.732], [7.379, 9.315, 21.918], [4.811, 5.614, 19.589], [9.504, 9.508, 19.59], [2.615, 8.697, 16.899], [10.148, 0.57, 23.681], [4.85, 9.321, 21.722], [3.544, 7.107, 19.232], [4.176, 1.856, 19.075], [1.017, 4.065, 22.207], [2.456, 4.064, 23.734], [4.897, 7.57, 23.68], [8.853, 5.815, 23.307], [6.304, 4.051, 20.159], [7.707, 4.065, 23.736], [2.13, 2.315, 21.919], [0.136, 2.202, 19.445], [7.345, 7.626, 17.792], [8.896, 1.178, 19.458], [0.5, 4.04, 13.446], [3.649, 10.132, 19.36], [2.457, 0.564, 23.733], [8.98, 7.386, 19.104], [5.82, 10.419, 15.605], [6.004, 0.757, 20.078], [7.379, 2.316, 21.92], [3.602, 5.814, 23.308], [3.602, 9.313, 23.307], [6.267, 4.066, 22.208], [8.993, 4.316, 13.936], [10.462, 6.053, 19.5], [2.324, 8.682, 18.861], [2.129, 9.315, 21.919], [0.594, 4.113, 20.013], [0.358, 9.297, 18.239], [3.578, 1.318, 17.355], [0.946, 0.547, 20.097], [3.212, 3.04, 15.506], [6.111, 7.441, 20.074], [0.633, 2.493, 17.58], [5.881, 2.239, 18.086], [7.244, 2.412, 19.49], [1.016, 0.565, 22.208], [8.853, 2.316, 23.309], [10.148, 4.07, 23.677], [10.102, 2.322, 21.723], [3.748, 3.897, 19.06], [7.708, 7.565, 23.733], [1.017, 7.565, 22.205], [8.852, 9.315, 23.308], [2.457, 7.564, 23.731], [10.101, 9.324, 21.721], [10.1, 5.824, 21.722], [5.512, 9.286, 19.525], [0.955, 7.649, 20.151], [0.928, 6.181, 17.861], [4.314, 9.116, 15.82], [2.129, 5.814, 21.919], [7.988, 10.368, 15.246], [6.266, 7.565, 22.207], [5.429, 8.565, 17.603], [6.266, 0.564, 22.207], [9.43, 0.558, 16.283], [7.38, 5.814, 21.921], [10.148, 7.57, 23.678], [7.571, 9.412, 18.886], [3.602, 2.314, 23.309], [4.852, 2.321, 21.725], [4.897, 4.069, 23.68], [4.898, 0.567, 23.679], [4.85, 5.824, 21.723], [8.893, 9.776, 13.501], [9.429, 2.792, 15.853], [2.059, 4.343, 17.111], [6.195, 5.709, 18.024], [1.689, 1.221, 15.883], [6.69, 4.006, 15.96], [0.222, 7.847, 16.51], [10.309, 7.73, 14.408], [7.034, 3.566, 13.472], [5.009, 2.884, 13.78], [9.844, 1.087, 12.148], [5.333, 2.069, 15.898], [9.509, 7.645, 11.969], [6.369, 5.796, 13.51], [0.704, 4.35, 15.386], [8.355, 6.468, 14.477], [8.001, 8.459, 16.137], [8.32, 5.958, 16.782]]}, "structure_after_r2SCAN": {"cell_angstrom": [10.5, 10.5, 29.0], "elements": "O Si O Si O O O Si Si Si Si O O O O O O O Si O O O O O O O O Si Si O O O Si Si Si Si O O O O O Si O Si Si O O Si O O O Si Si Si O O Si O O O O O O O O O O Si Si O O Si O O O Hf Hf O O O O Hf Hf O O Hf O O O Hf Hf O Hf O O O O O O Hf Hf Hf O Hf Hf O O O O O O O O O Hf Hf Hf O O O O Hf Hf O O O Hf O O Hf O Hf Hf O Hf O O O O Hf O O O O O Dy Ca O Ca O Ca O Dy O Dy Dy O O O Ca O O", "tags": "000111001000100001110011001000101100001100001110000111111100111110111110122111221122221221111121112222111211111111122221222222111121212122122222111111111111111111", "positions_angstrom": [[5.39, 8.342, 5.898], [2.246, 3.444, 5.982], [2.34, 6.485, 7.966], [2.42, 10.151, 12.886], [8.927, 5.238, 10.64], [4.775, 7.479, 14.423], [1.194, 2.421, 5.264], [0.856, 8.887, 6.48], [8.983, 4.09, 9.466], [4.861, 2.137, 6.596], [2.404, 6.354, 6.337], [0.125, 1.775, 7.589], [9.519, 10.007, 10.572], [1.341, 10.381, 6.043], [5.27, 7.155, 8.214], [6.27, 3.005, 6.608], [5.158, 4.375, 8.457], [2.409, 1.04, 12.078], [2.125, 2.485, 11.226], [4.122, 6.608, 12.002], [3.773, 2.955, 5.689], [7.704, 4.504, 8.492], [0.827, 9.624, 12.745], [7.895, 3.446, 17.683], [3.962, 6.274, 5.968], [1.108, 8.76, 8.078], [2.605, 7.867, 10.138], [6.443, 4.4, 7.461], [5.823, 9.786, 6.512], [7.312, 9.922, 5.923], [7.096, 0.339, 10.069], [1.628, 7.661, 5.742], [6.994, 4.58, 16.863], [3.578, 3.523, 13.846], [0.986, 2.712, 8.569], [5.941, 8.342, 9.069], [6.418, 5.698, 6.469], [5.719, 9.681, 8.14], [3.434, 3.244, 10.425], [7.33, 1.697, 14.796], [4.353, 1.982, 8.148], [0.433, 1.247, 6.086], [5.031, 0.62, 6.038], [8.786, 10.09, 6.475], [10.0, 8.655, 13.05], [5.166, 8.44, 10.467], [3.429, 9.094, 12.254], [1.553, 7.498, 8.979], [9.752, 8.802, 6.212], [9.444, 0.815, 5.624], [1.853, 4.984, 5.647], [4.836, 6.202, 13.405], [10.082, 6.323, 11.1], [3.814, 7.963, 11.178], [1.591, 1.806, 9.757], [0.518, 2.862, 11.633], [7.262, 1.851, 10.532], [5.913, 2.696, 10.313], [0.121, 3.906, 9.216], [8.699, 10.322, 8.091], [7.54, 8.358, 9.415], [0.095, 2.012, 14.152], [2.865, 10.167, 14.476], [0.279, 6.851, 9.736], [0.518, 5.649, 12.202], [2.088, 3.343, 7.581], [3.907, 5.09, 14.139], [8.298, 9.828, 9.57], [4.628, 3.079, 9.342], [8.567, 2.561, 9.843], [7.783, 1.907, 12.073], [5.295, 6.881, 6.612], [2.469, 3.499, 12.691], [7.662, 0.283, 23.44], [7.334, 9.033, 21.626], [4.691, 5.576, 19.347], [9.531, 9.041, 19.224], [2.678, 8.534, 16.777], [10.103, 0.288, 23.389], [4.806, 9.039, 21.43], [3.569, 7.261, 19.201], [4.038, 1.809, 19.066], [0.972, 3.782, 21.915], [2.411, 3.781, 23.442], [4.853, 7.287, 23.388], [8.808, 5.533, 23.015], [6.252, 3.753, 19.869], [7.662, 3.782, 23.444], [2.085, 2.033, 21.627], [0.131, 1.866, 19.166], [7.28, 7.404, 17.441], [8.859, 1.046, 19.127], [0.422, 4.031, 13.397], [3.664, 10.096, 19.098], [2.412, 0.282, 23.441], [8.968, 7.011, 18.715], [5.664, 10.294, 15.451], [6.068, 0.452, 19.832], [7.334, 2.034, 21.628], [3.557, 5.532, 23.016], [3.558, 9.031, 23.015], [6.222, 3.784, 21.916], [8.929, 4.199, 13.966], [10.467, 5.762, 19.224], [2.205, 8.718, 18.71], [2.084, 9.033, 21.627], [0.523, 3.791, 19.765], [0.299, 8.968, 17.778], [2.809, 1.664, 17.6], [0.9, 0.09, 19.745], [3.126, 2.803, 15.225], [6.124, 7.197, 19.814], [0.276, 2.374, 17.291], [5.622, 1.896, 17.831], [7.146, 2.137, 19.124], [0.971, 0.283, 21.916], [8.808, 2.033, 23.017], [10.103, 3.788, 23.385], [10.057, 2.04, 21.431], [3.671, 3.881, 19.004], [7.663, 7.282, 23.441], [0.972, 7.283, 21.913], [8.808, 9.032, 23.016], [2.412, 7.281, 23.439], [10.056, 9.042, 21.43], [10.056, 5.542, 21.43], [5.426, 9.041, 19.261], [0.793, 7.501, 19.856], [1.176, 5.787, 17.802], [4.294, 8.892, 15.616], [2.084, 5.531, 21.627], [7.824, 10.219, 15.047], [6.222, 7.283, 21.915], [5.378, 8.352, 17.353], [6.221, 0.282, 21.915], [9.285, 0.396, 16.049], [7.335, 5.532, 21.629], [10.103, 7.288, 23.386], [7.606, 9.114, 18.579], [3.557, 2.032, 23.017], [4.807, 2.038, 21.433], [4.852, 3.787, 23.388], [4.853, 0.284, 23.387], [4.806, 5.541, 21.432], [8.832, 9.794, 13.326], [9.175, 2.622, 15.706], [2.068, 3.822, 16.999], [5.986, 5.551, 17.739], [1.259, 0.791, 15.793], [6.262, 3.867, 15.648], [1.043, 7.0, 15.918], [10.207, 7.797, 14.372], [6.921, 3.487, 13.329], [4.911, 2.685, 13.483], [9.899, 1.055, 12.021], [5.129, 1.895, 15.639], [9.422, 7.6, 11.925], [6.349, 5.685, 13.233], [0.994, 4.703, 15.16], [8.294, 6.474, 14.23], [7.634, 8.268, 15.716], [8.068, 5.711, 16.4]]}, "notes_on_the_results": {"known_limit": "Where our DFT code holds a lanthanide's 4f shell in the core, it uses pslibrary's PAW files with an added f projector. That projector was set by agreement with VASP, so a repeat in VASP isn't wholly independent. "}, "run_times": ["melt and quench of 2 cells with the learned potential PET-MAD, 64 runs (162 atoms): 2,986 to 5,353 s each on 4 vCPUs (AMD EPYC, Intel Xeon).", "r²SCAN relaxation in our DFT code, 128 runs (162 atoms): 137 to 1,012 s each on 16 vCPUs (AMD EPYC, Intel Xeon).", "HSE06 single point in our DFT code, 4 runs (162 atoms): 480 to 729 s each on 16 vCPUs (AMD EPYC)."]}